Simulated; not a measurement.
{"formula": "Ba3Ag2Si2", "space_group": "C2/m", "property": "electric field gradients and quadrupole couplings", "method": {"name": "r²SCAN", "program": "dft", "known_error": "In our tests on 74 crystals, 83 quadrupole couplings of various elements lay typically 10% from the measured ones, and within 25% four times in five, though small ones can be far off."}, "notes": ["The gradients are for atoms at rest. Vzz is the tensor's principal value of largest size. A coupling is the size of eQVzz/h, for the isotope's tabulated quadrupole moment Q (Stone, IAEA, INDC(NDS)-0833, 2021). A site's number counts its element's sites in the structure's order."], "caution": "Some of these results are doubtful; see the notes after them.", "values": {"sites": {"Ba1": {"Vzz_1e21_V_per_m2": -5.37, "asymmetry": 0.45, "Vzz_axis": "at 51° to its shortest bond (to Ag)", "isotope": "137Ba", "quadrupole_coupling_size_MHz": 30.7, "highest_NQR_line_MHz": 15.8}, "Ba2": {"Vzz_1e21_V_per_m2": 5.47, "asymmetry": 0.98, "isotope": "137Ba", "quadrupole_coupling_size_MHz": 31.2, "highest_NQR_line_MHz": 17.9}, "Ag": {"Vzz_1e21_V_per_m2": 16.6, "asymmetry": 0.55}, "Si": {"Vzz_1e21_V_per_m2": -1.56, "asymmetry": 0.95}}}, "structure": {"cell": {"a": 11.908, "b": 4.973, "c": 7.919, "beta": 110.02}, "sites": [["Ba", "2a", 0, 0, 0], ["Ba", "4i", 0.1784, 0, 0.6287], ["Ag", "4i", 0.3148, 0, 0.0831], ["Si", "4i", 0.4825, 0, 0.641]], "relaxed_in": "r²SCAN", "starting_structure": "a calculated one from the Alexandria database"}, "ground_state": {"method": "r²SCAN", "program": "dft", "energy_above_hull_meV_per_atom": 64, "magnetic_order": "none"}, "notes_on_the_results": {"notes": ["At Ag and Si, a coarser mesh of k-points may change the gradient by up to a quarter, or by 0.04 × 10²¹ V/m² where it is small.", "Where the asymmetry is near 1, Vzz's sign and axis say little."]}, "run_times": {"this_property": ["r²SCAN single point with electric field gradients, 2 runs (7 atoms): 13 s (864 k-points) and 25 s (1,944 k-points) on 16 vCPUs."]}}